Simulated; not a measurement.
{"series": "Ti adatoms at steps of Ru", "what_changes": "the step", "about": "These values are gathered from the members' own records, and the series may have further members that aren't given here. A pair of members is compared in the methods that have both. The methods disagree on it if two put it in opposite orders, each by more than any stated margin, and it's otherwise too close to tell if one is within that margin. Signs are counted likewise. A percentage is null where the mean size is within the margin. Agreement between methods doesn't show that they're right.", "quantities": [{"quantity": "barrier for hopping along the step's foot, in eV", "methods_and_checks": ["Plane-wave PAW in the DFT code. Sites and paths were searched on a learned potential that was corrected to each member's first method, and were converged in every semilocal one, while any hybrid's values are single points. The steps lie only four to six rows apart, and wider terraces weren't tried. That, the slab's thinness and its k-mesh can each move a small value by a large part of itself. A barrier for hopping is the highest saddle on the lowest route that was found from the adatom's lowest site to a copy of it, less that site's energy. Against 5 measured barriers along steps, r²SCAN+rVV10's median error is 35% (0.27 eV), and against 10 measured Ehrlich–Schwoebel barriers it is 0.15 eV (120% of their mean size), with 0.68 eV the worst. PBEsol's are 39% and 136%, and RPBE's 30% and 98%. Always guessing the median measured value would err by 18% and 0.05 eV (44%), so both miss our marks. It was noticed afterwards that one measured descent probably counts from a trap at the step's brink. Counted so, r²SCAN+rVV10's median error falls to 0.10 eV (85%), which still misses. Real steps have kinks, at which descent can be easier."], "members": [{"member": "a B step (with a triangular microfacet) of Ru(0001)", "note": "Its own record lists a doubt.", "PBEsol": 0.205, "r²SCAN+rVV10": 0.223, "RPBE": 0.202}, {"member": "an A step (with a square microfacet) of Ru(0001)", "note": "Its own record lists a doubt.", "PBEsol": 0.644, "r²SCAN+rVV10": 0.647, "RPBE": 0.601}], "agreement": {"margin": 0.02, "all methods": {"on_each_member's_sign": {"agree": 2, "disagree": 0}, "on_each_pair's_order": {"agree": 1, "disagree": 0}}, "r²SCAN+rVV10 against PBEsol": {"on_each_member's_sign": {"agree": 2, "disagree": 0}, "on_each_pair's_order": {"agree": 1, "disagree": 0}, "mean_difference": 0.0105, "mean_absolute_difference_as_percent_of_the_mean_size": 2.5, "mean_absolute_difference_in_changes_between_members_as_percent_of_their_mean_size": 3.4}, "RPBE against PBEsol": {"on_each_member's_sign": {"agree": 2, "disagree": 0}, "on_each_pair's_order": {"agree": 1, "disagree": 0}, "mean_difference": -0.023, "mean_absolute_difference_as_percent_of_the_mean_size": 5.4, "mean_absolute_difference_in_changes_between_members_as_percent_of_their_mean_size": 9.1}}}, {"quantity": "Ehrlich–Schwoebel barrier, by a hop, in eV", "methods_and_checks": ["Plane-wave PAW in the DFT code. Sites and paths were searched on a learned potential that was corrected to each member's first method, and were converged in every semilocal one, while any hybrid's values are single points. The steps lie only four to six rows apart, and wider terraces weren't tried. That, the slab's thinness and its k-mesh can each move a small value by a large part of itself. An Ehrlich–Schwoebel barrier is the descent's saddle less that of the terrace's hop. Against 5 measured barriers along steps, r²SCAN+rVV10's median error is 35% (0.27 eV), and against 10 measured Ehrlich–Schwoebel barriers it is 0.15 eV (120% of their mean size), with 0.68 eV the worst. PBEsol's are 39% and 136%, and RPBE's 30% and 98%. Always guessing the median measured value would err by 18% and 0.05 eV (44%), so both miss our marks. It was noticed afterwards that one measured descent probably counts from a trap at the step's brink. Counted so, r²SCAN+rVV10's median error falls to 0.10 eV (85%), which still misses. Real steps have kinks, at which descent can be easier."], "members": [{"member": "a B step (with a triangular microfacet) of Ru(0001)", "note": "Its own record lists a doubt."}, {"member": "an A step (with a square microfacet) of Ru(0001)", "note": "Its own record lists a doubt."}]}, {"quantity": "Ehrlich–Schwoebel barrier, by exchange, in eV", "methods_and_checks": ["Plane-wave PAW in the DFT code. Sites and paths were searched on a learned potential that was corrected to each member's first method, and were converged in every semilocal one, while any hybrid's values are single points. The steps lie only four to six rows apart, and wider terraces weren't tried. That, the slab's thinness and its k-mesh can each move a small value by a large part of itself. An Ehrlich–Schwoebel barrier is the descent's saddle less that of the terrace's hop. Against 5 measured barriers along steps, r²SCAN+rVV10's median error is 35% (0.27 eV), and against 10 measured Ehrlich–Schwoebel barriers it is 0.15 eV (120% of their mean size), with 0.68 eV the worst. PBEsol's are 39% and 136%, and RPBE's 30% and 98%. Always guessing the median measured value would err by 18% and 0.05 eV (44%), so both miss our marks. It was noticed afterwards that one measured descent probably counts from a trap at the step's brink. Counted so, r²SCAN+rVV10's median error falls to 0.10 eV (85%), which still misses. Real steps have kinks, at which descent can be easier."], "members": [{"member": "a B step (with a triangular microfacet) of Ru(0001)", "note": "Its own record lists a doubt."}, {"member": "an A step (with a square microfacet) of Ru(0001)", "note": "Its own record lists a doubt."}]}, {"quantity": "energy at the step's foot, from the terrace, in eV", "methods_and_checks": ["Plane-wave PAW in the DFT code. Sites and paths were searched on a learned potential that was corrected to each member's first method, and were converged in every semilocal one, while any hybrid's values are single points. The steps lie only four to six rows apart, and wider terraces weren't tried. That, the slab's thinness and its k-mesh can each move a small value by a large part of itself. It is negative where the step's foot binds the adatom more strongly than the terrace does. It wasn't checked against measurements."], "members": [{"member": "a B step (with a triangular microfacet) of Ru(0001)", "note": "Its own record lists a doubt."}, {"member": "an A step (with a square microfacet) of Ru(0001)", "note": "Its own record lists a doubt."}]}, {"quantity": "adsorption energy at the step's foot, in eV", "methods_and_checks": ["Plane-wave PAW in the DFT code. Sites and paths were searched on a learned potential that was corrected to each member's first method, and were converged in every semilocal one, while any hybrid's values are single points. The steps lie only four to six rows apart, and wider terraces weren't tried. That, the slab's thinness and its k-mesh can each move a small value by a large part of itself. An adsorption energy is from the clean slab and the free atom, and is negative where the atom binds. Against 26 measured adsorption energies of metal atoms, nearly all on metals, r²SCAN+rVV10's median error is 26% (0.53 eV; always guessing the measured median gives 15%), and it binds too strongly in 21. That misses our mark of 10%."], "members": [{"member": "a B step (with a triangular microfacet) of Ru(0001)", "note": "Its own record lists a doubt.", "PBEsol": -7.105, "r²SCAN+rVV10": -6.206, "RPBE": -5.885}, {"member": "an A step (with a square microfacet) of Ru(0001)", "note": "Its own record lists a doubt.", "PBEsol": -7.501, "r²SCAN+rVV10": -6.629, "RPBE": -6.272}], "agreement": {"margin": 0.02, "all methods": {"on_each_member's_sign": {"agree": 2, "disagree": 0}, "on_each_pair's_order": {"agree": 1, "disagree": 0}}, "r²SCAN+rVV10 against PBEsol": {"on_each_member's_sign": {"agree": 2, "disagree": 0}, "on_each_pair's_order": {"agree": 1, "disagree": 0}, "mean_difference": 0.886, "mean_absolute_difference_as_percent_of_the_mean_size": 12.1, "mean_absolute_difference_in_changes_between_members_as_percent_of_their_mean_size": 6.8}, "RPBE against PBEsol": {"on_each_member's_sign": {"agree": 2, "disagree": 0}, "on_each_pair's_order": {"agree": 1, "disagree": 0}, "mean_difference": 1.22, "mean_absolute_difference_as_percent_of_the_mean_size": 16.8, "mean_absolute_difference_in_changes_between_members_as_percent_of_their_mean_size": 2.3}}}]}